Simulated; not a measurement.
{"formula": "BaSr2RuO5", "space_group": "Immm", "property": "altermagnetism and spin splitting", "method": {"name": "r²SCAN", "program": "dft", "known_error": "Its classing of a given order agreed with a second analysis for all 137 antiferromagnets in our tests, so it is as sure as the calculated order and structure."}, "notes": ["These values belong to the calculated collinear order, which may well not be the real one, and another order would have others.", "In the calculated order, spins are parallel out to 3.92 Å, and opposed in all of the Ru–Ru pairs at 5.96 Å and in half at 6.86 Å. The real crystal's pattern can be another.", "The remaining notes are on the crystal's structure and ground state.", "Without a U, r²SCAN can turn an insulating oxide or halide with moments into a metal.", "r²SCAN can give a metal moments that are too large, or that the real one lacks, and can choose the wrong order."], "caution": "The crystal's structure or ground state is in some doubt; see the notes after the results.", "structure": {"cell": {"a": 3.916, "b": 5.961, "c": 11.73}, "sites": [["Ba", "2a", 0, 0, 0], ["Sr", "4j", 0.5, 0, 0.2885], ["Ru", "2c", 0.5, 0.5, 0], ["O", "2d", 0.5, 0, 0.5], ["O", "8l", 0, 0.2353, 0.3739]], "relaxed_in": "r²SCAN", "starting_structure": "a calculated one from the Alexandria database"}, "values": {"is_altermagnet": false, "largest_spin_moment_within_a_sphere_μB": 1.09}, "ground_state": {"method": "r²SCAN", "program": "dft", "energy_above_hull_meV_per_atom": 0, "magnetic_order": "antiferromagnetic"}, "notes_on_the_results": {"notes": ["It isn't an altermagnet, since a translation takes one spin's atoms to the other's, which makes the two spins' bands the same at every k-point. None of the orders that were searched is one.", "The remaining notes are on the crystal's structure and ground state.", "The ground state leaves out spin–orbit coupling, which is strong on Ru, and can change or remove the moments, and with them the order and any gap."]}}